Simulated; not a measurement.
{"formula": "InAs", "space_group": "F-43m", "property": "the elastic constants, and the bulk, shear and Young's moduli, in a hybrid", "method": {"name": "small strains in a hybrid, starting from the crystal as relaxed in r²SCANh", "program": "dft", "run_in": "r²SCANh", "as_run": ["The DFT code strained the relaxed crystal in r²SCANh. Its stresses aren't corrected for its coarse k-mesh, since r²SCAN's gap is so narrow that a strain may close it."], "in_general": "The crystal is strained slightly along each independent direction, in the hybrid that relaxed it and its own magnetic order. Each cell's atoms are relaxed on a coarse k-mesh, and r²SCAN's change of stress on a fine one corrects for that, except in a magnetic or correlated insulator, or where a strain nearly closes r²SCAN's gap. The moduli are Hill's means at 0 K. The DFT code relaxes the crystal and each strained cell's atoms, and gives the stresses. Our own scripts combine them and fit the constants."}, "caution": "Some of these results are doubtful; see the notes after them.", "structure": {"cell": {"a": 6.091}, "sites": [["In", "4a", 0, 0, 0], ["As", "4c", 0.25, 0.25, 0.25]], "relaxed_in": "r²SCANh", "starting_structure": "a measured one from the Crystallography Open Database"}, "values": {"bulk_modulus_in_GPa": 61, "shear_modulus_in_GPa": 30, "Young's_modulus_in_GPa": 78}, "notes_on_the_results": {"notes": ["The DFT code strained the relaxed crystal in r²SCANh. Its stresses aren't corrected for its coarse k-mesh, since r²SCAN's gap is so narrow that a strain may close it.", "Elastic constants in GPa (atoms relaxed under strains of about 1%): C₁₁ = 87.7, C₁₂ = 47.2, C₄₄ = 40.0.", "A polycrystal, by Hill's mean: bulk modulus 60.7 GPa, shear modulus 30.4 GPa, Young's modulus 78.2 GPa, Poisson's ratio 0.29."]}, "run_times": {"this_calculation": ["r²SCANh relaxation in a fixed cell for the elastic constants, 3 runs (2 atoms, 5×5×5 k-mesh): from 15 s (1 step) to 19 s (4 steps) on 16 vCPUs, summing to 51 s."]}}